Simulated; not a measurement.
{"material": "amorphous Sb₂₁Se₇₉", "nominal_atomic_percent": {"Sb": 21.0, "Se": 79.0}, "how_its_cells_were_made": "A learned potential (a NEP) made 4 melts of about 100 atoms. Molecular dynamics on the forces of r²SCAN+rVV10, by our DFT code at Γ and a low cutoff, cooled them from 1200 to 300 K at 14 K/ps, under 0.3 GPa. The same functional and build, without spin, then relaxed each glass's atoms and volume at 0 K. The load was chosen to bring six trial glasses near their measured densities when a learned potential cooled them. So fast a quench leaves more disorder than a real glass has, and keeps some of its melt's bonds. The composition may really crystallise or unmix.", "cell": "Number 1 of 4. One cell's values scatter about the glass's.", "atoms_in_the_cell": {"Sb": 22, "Se": 82}, "structure": {"method": "A quench on DFT's forces, last relaxed in r²SCAN+rVV10 by our DFT code.", "cubic_cell_side_angstrom": 14.817, "positions_angstrom": {"Sb": [[2.99, 2.83, 12.28], [3.88, 12.62, 6.38], [4.77, 1.64, 7.13], [13.49, 0.79, 0.41], [0.93, 10.88, 0.21], [6.96, 1.12, 12.31], [4.12, 8.82, 3.8], [2.3, 1.24, 3.15], [2.41, 13.78, 9.64], [13.46, 7.9, 1.64], [9.93, 1.94, 3.26], [11.09, 8.74, 12.82], [0.03, 6.72, 6.81], [9.82, 13.38, 5.13], [7.59, 7.73, 11.94], [2.7, 6.78, 10.77], [3.66, 14.18, 0.32], [6.32, 14.04, 3.26], [2.22, 6.06, 14.36], [13.71, 4.25, 14.7], [6.98, 3.9, 4.52], [11.21, 12.53, 11.39]], "Se": [[12.5, 4.39, 8.82], [10.62, 12.59, 8.84], [3.09, 13.58, 2.87], [7.27, 11.51, 14.79], [0.88, 5.93, 9.15], [12.04, 11.48, 2.46], [14.33, 14.05, 13.3], [3.28, 10.41, 11.85], [5.07, 9.76, 9.33], [8.86, 13.42, 2.75], [13.53, 12.01, 14.17], [5.3, 1.36, 0.85], [8.55, 2.75, 9.75], [10.17, 3.59, 13.76], [14.64, 0.62, 3.82], [10.99, 5.25, 2.64], [1.6, 9.13, 10.73], [4.12, 6.29, 3.05], [14.45, 1.89, 10.78], [12.52, 3.43, 2.49], [14.0, 14.62, 7.81], [12.89, 9.83, 9.05], [6.09, 6.44, 1.7], [4.77, 13.01, 8.82], [0.78, 4.98, 1.47], [10.68, 0.05, 8.39], [7.37, 0.65, 0.04], [12.96, 7.65, 9.89], [2.21, 12.49, 11.95], [5.14, 7.44, 9.78], [6.94, 4.55, 7.15], [13.34, 11.0, 11.06], [0.41, 10.42, 2.74], [9.23, 9.13, 8.69], [11.58, 11.44, 4.78], [1.9, 1.37, 0.55], [12.53, 2.91, 7.0], [6.18, 12.1, 12.79], [5.93, 8.48, 0.57], [9.03, 7.75, 14.06], [1.54, 11.75, 8.27], [7.24, 7.36, 4.75], [5.58, 12.01, 1.56], [10.25, 7.55, 6.96], [5.93, 9.8, 7.07], [5.28, 8.05, 13.18], [14.69, 8.65, 14.25], [13.88, 14.48, 10.26], [14.27, 12.41, 7.28], [4.19, 4.33, 13.94], [2.79, 0.2, 6.24], [9.12, 4.35, 8.09], [7.55, 13.52, 11.51], [12.13, 6.32, 0.02], [4.49, 3.29, 5.16], [14.82, 2.57, 6.49], [10.95, 0.05, 0.19], [2.96, 2.79, 8.63], [12.41, 3.05, 10.78], [10.04, 4.23, 4.63], [10.46, 1.3, 13.07], [6.4, 12.95, 5.62], [3.11, 8.74, 6.25], [11.28, 9.42, 1.54], [9.53, 10.68, 12.03], [0.55, 5.15, 12.62], [1.94, 8.59, 2.47], [0.41, 4.05, 4.68], [11.51, 0.49, 4.66], [7.91, 4.2, 13.82], [1.97, 5.6, 5.56], [0.8, 9.11, 6.19], [8.39, 0.68, 8.68], [14.13, 13.85, 2.17], [9.47, 8.39, 5.03], [6.46, 7.14, 6.94], [7.82, 1.52, 4.96], [10.82, 7.09, 10.78], [7.4, 5.09, 11.72], [4.28, 3.9, 10.23], [4.42, 0.61, 12.23], [8.19, 10.67, 7.4]]}}, "density": {"method": "The volume that r²SCAN+rVV10 gave in our DFT code, after its own quench.", "known_error": "It wasn't checked against measurements of glasses with Sb or Te.", "g_per_cm3": 4.67}, "thermal_conductivity": {"method": "Calculated by the harmonic theory of Allen and Feldman, in r²SCAN+rVV10 without spin, by our plane-wave PAW DFT code. That relaxed the cell's atoms again at its volume, to 0.003 eV/Å, and found its force constants by perturbation theory, at 300 eV and Γ. They were interpolated to 4×4×4 wavevectors, with the long-ranged forces of the Born charges. A mode's diffusivity sums its couplings to the others by the heat flux, and we gave that sum's delta function a Gaussian's standard deviation of 0.32 meV, which is four spacings of the lower half of the modes. The modes have Bose–Einstein statistics, and the structure is frozen at every temperature. Anharmonicity, the long free paths of sound waves, any electrons' heat and a film's interfaces are left out.", "known_error": "It usually reads low, and it failed its check on changes. For about 35 chalcogenide glasses and films at room temperature, it gave a median of about 0.75 of the measured value, and 0.6 to 1.15 for eight in ten. Most bulk selenides read about 0.7, as did Ge₂Sb₂Te₅, the best-measured film, while one laboratory's films and two Te-rich glasses mostly read high. It followed the changes among bulk Ge–Ga–Se glasses, but among like tellurides it did worse than assuming none. Other temperatures are unchecked, and many such glasses soften or crystallise below 600 K. Those checks were on cells that learned potentials had cooled, and none has tested cells that DFT cooled.", "at_300_k_w_per_m_k": 0.142, "along_x_y_and_z_at_300_k_w_per_m_k": [0.141, 0.147, 0.14], "by_temperature_w_per_m_k": {"100 K": 0.132, "150 K": 0.138, "200 K": 0.141, "250 K": 0.142, "300 K": 0.142, "400 K": 0.143, "500 K": 0.144, "600 K": 0.144}}, "dielectric_response": {"method": "Perturbation theory in r²SCAN+rVV10 by our DFT code, on one shifted k-point, with the ions' part from the harmonic modes at Γ. One soft mode can dominate that part in a cell.", "known_error": "These weren't checked against measurements, and defect levels in a quenched cell's gap can inflate them. In 99 chalcogenide cells the electronic constant was a median 6% above that of a method in VASP, and the static one 9%.", "electronic_dielectric_constant": 8.85, "static_dielectric_constant": 20.7, "mean_born_charges_e": {"Sb": 2.77, "Se": -0.74}}, "run_times": ["r²SCAN+rVV10 relaxation, perturbation theory with a field and Allen–Feldman sums in our DFT code (104 atoms): 3,168 s on 16 vCPUs (Intel Xeon)."]}